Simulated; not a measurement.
{"formula": "Li16Ta2ON8", "space_group": "R-3", "property": "lattice thermal conductivity", "of": {"temperature_K": 600}, "method": {"name": "the phonons' Boltzmann equation with three-phonon, four-phonon and isotope scattering, and wave-like tunnelling between branches, on forces from r²SCAN", "program": "The DFT code, phono3py 4.13 and FourPhonon 1.3, with our own scripts for the force constants", "known_error": "In our test of r²SCAN near 300 K on 7 crystals with such strongly damped phonons, it was typically a factor of 1.4 from the measured value, and mostly too low."}, "notes": ["The crystal is taken as perfectly ordered, and any mixing of its elements on one kind of site, as in a solid solution, would usually lower the conductivity, and greatly if their masses differ widely.", "The conductivity is a mean over directions, for the perfect lattice as it is at 0 K, whether or not that survives to this temperature.", "The force constants were fitted to the forces in 52 randomly displaced supercells, with Born charges found by perturbation theory with r²SCAN.", "The strongest bonds set the cubic forces' share, which says little of a loosely held atom.", "The carriers' medians are weighted by the heat that each mode carries, and that of the free path needn't be the product of the other two. These medians follow whichever modes still carry the heat, so more scattering can raise them.", "Branches are counted from the lowest at each wavevector.", "The phonons' mesh has 225 wavevectors, and a listed mode's share of the heat is that of all its equivalent wavevectors together. The modes nearest Γ also stand for the longer waves that the mesh misses, so their shares, and those of the lowest frequencies, depend on the mesh.", "Tunnelling between branches is in the conductivity, and is left out of the shares of the heat and of the medians.", "An element's sites are numbered in the order in which the structure lists them.", "Wavevectors q are in the reciprocal axes of the conventional cell.", "The values leave out spin–orbit coupling.", "The remaining notes are on the crystal's structure and ground state.", "The gap in r²SCAN is typically 20 to 30% too narrow, by our tests."], "caution": "Some of these results are doubtful; see the notes after them.", "structure": {"cell": {"a": 5.939, "c": 25.298}, "sites": [["Li", "6c", 0, 0, 0.0775], ["Li", "6c", 0, 0, 0.4174], ["Li", "18f", 0.0076, 0.3676, 0.3097], ["Li", "18f", 0.0239, 0.3898, 0.8085], ["Ta", "6c", 0, 0, 0.2494], ["O", "3a", 0, 0, 0], ["N", "6c", 0, 0, 0.3265], ["N", "18f", 0.0011, 0.3119, 0.2246]], "relaxed_in": "r²SCAN", "starting_structure": "a calculated one from the Materials Project"}, "values": {"conductivity_W_per_m_K": 2.8, "conductivity_by_axis_W_per_m_K": {"a": 2.8, "b": 2.8, "c": 2.8}, "isotopically_pure_conductivity_W_per_m_K": 2.8, "conductivity_in_100_nm_grains_W_per_m_K": 2.5, "frequency_below_which_heat_is_carried_in_100_nm_grains_cm-1": {"50%": 77, "90%": 256}, "percent_of_heat_by_the_lowest_three_branches_in_100_nm_grains": 79, "lattice_thermal_diffusivity_mm2_per_s": 0.7, "isochoric_heat_capacity_MJ_per_m3_K": 3.94, "heat_carriers": {"median_free_path_nm": 12, "median_speed_km_per_s": 4.2, "median_lifetime_ps": 2.5, "percent_of_heat_capacity_that_carries_half_the_heat": 0.42}, "frequency_below_which_heat_is_carried_cm-1": {"50%": 65, "90%": 218}, "percent_of_heat_by_frequency_cm-1": {"0 to 50": 17, "50 to 100": 58, "100 to 150": 14, "150 to 200": 0, "200 to 250": 2, "250 to 300": 2, "300 to 350": 2, "350 to 400": 1, "over 400": 4}, "percent_of_heat_by_branch": {"1": 26, "2": 36, "3": 21, "4": 3, "5": 3, "6": 1, "7 to 81": 11}, "modes_that_carry_the_most_heat": [{"branch": 2, "at": "q = (1/5, 0, 0)", "equivalent_wavevectors": 6, "frequency_cm-1": 63, "speed_km_per_s": 4.5, "lifetime_ps": 5.6, "percent_of_heat": 6.7}, {"branch": 2, "at": "q = (1/5, 0, 1/3)", "equivalent_wavevectors": 6, "frequency_cm-1": 61, "speed_km_per_s": 4.7, "lifetime_ps": 4.4, "percent_of_heat": 5.1}, {"branch": 2, "at": "q = (0, 1/5, 1/3)", "equivalent_wavevectors": 6, "frequency_cm-1": 61, "speed_km_per_s": 4.7, "lifetime_ps": 3.9, "percent_of_heat": 4.6}, {"branch": 2, "at": "q = (0, 0, 1/3)", "equivalent_wavevectors": 2, "frequency_cm-1": 20, "speed_km_per_s": 4.6, "lifetime_ps": 38, "percent_of_heat": 4.1}, {"branch": 1, "at": "q = (0, 0, 1/3)", "equivalent_wavevectors": 2, "frequency_cm-1": 20, "speed_km_per_s": 4.6, "lifetime_ps": 38, "percent_of_heat": 4.1}, {"branch": 3, "at": "q = (1/5, 0, 0)", "equivalent_wavevectors": 6, "frequency_cm-1": 83, "speed_km_per_s": 5.6, "lifetime_ps": 2.2, "percent_of_heat": 4.1}, {"branch": 3, "at": "q = (0, 1/5, 1/3)", "equivalent_wavevectors": 6, "frequency_cm-1": 90, "speed_km_per_s": 5.7, "lifetime_ps": 2.3, "percent_of_heat": 3.9}, {"branch": 3, "at": "q = (1/5, 0, 1/3)", "equivalent_wavevectors": 6, "frequency_cm-1": 89, "speed_km_per_s": 5.5, "lifetime_ps": 2.1, "percent_of_heat": 3.4}], "heat_capacity_weighted_anharmonic_linewidth_percent_of_frequency": 7.7, "cubic_forces_at_classical_thermal_displacements_percent_of_harmonic": 23, "four_phonon_percent_of_heat_carrying_phonons_scattering": 10, "tunnelling_percent_of_conductivity": 42}, "ground_state": {"method": "r²SCAN", "program": "dft", "energy_above_hull_meV_per_atom": 0, "magnetic_order": "none"}, "notes_on_the_results": {"notes": ["The conductivity would be 7% higher without four-phonon scattering, and unchanged in the relaxation-time approximation.", "Our own correction for the longest sound waves, which phono3py's mesh samples poorly, gives 5% of the conductivity.", "The grains' walls are taken to scatter every phonon. The conductivity in grains includes 1.2 W/(m K) of tunnelling, which was calculated again with the walls' scattering added to the modes' widths.", "Tunnelling isn't calculated again for the mean values without four-phonon scattering and with one isotope of each element, but is held at 1.2 W/(m K).", "By the fitted force constants, the lowest optical mode at Γ is 118 cm⁻¹, moving the atoms mostly perpendicular to c, with 82% of its kinetic energy on Ta and 14% on N (13% on N2); and the lowest mode of the waves that double the cell, at q = (0, 0, 3/2), is 84 cm⁻¹, moving the atoms mostly perpendicular to c, with 67% of its kinetic energy on Ta, 17% on N (12% on N2) and 12% on Li. A mode can be low because its atoms are heavy, so these shares needn't show which atom is held most loosely.", "At 600 K its phonons are strongly damped. Heat then also shifts their frequencies, which is left out, and can change the value by a third or more.", "A separate calculation of its harmonic spectrum, by frozen waves, found no imaginary mode at its own wavevectors."]}, "run_times": {"this_property": ["Drawing of randomly displaced supercells: 2 s on 4 vCPUs (AMD EPYC).", "r²SCAN single point, 50 runs: from 7 s (81 atoms, 2×2×2 k-mesh) to 18 s (135 atoms, 2×2×2 k-mesh) on 16 vCPUs (AMD EPYC), summing to 8.7 min.", "r²SCAN single point, 6 runs: from 11 s to 14 s (both of those: 81 atoms, 4 k-points) on 4 vCPUs (AMD EPYC), summing to 75 s.", "r²SCAN DFPT permittivity and Born charges with their ground state (27 atoms, 49 k-points, further k-points of its own for the field's response): 12 s on 16 vCPUs (AMD EPYC).", "phono3py and FourPhonon, phonon Boltzmann transport with three-phonon scattering and randomly sampled four-phonon processes, after a fit of force constants to given forces (27 atoms, 225 three-phonon q-points): 5.8 min on 16 vCPUs (AMD EPYC).", "Together these used 4.0 vCPU-hours."]}}